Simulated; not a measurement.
{"formula": "SbOF", "space_group": "Pnma", "property": "surface energy and band edges", "of": {"face": "(0 0 1)", "termination": "Sb, with O at 0.70 Å beneath it as cut"}, "method": {"name": "r²SCAN+rVV10 on a slab, with HSE06 for the band edges that are marked so", "program": "dft", "known_error": "In our tests on ten faces, ionisation energies were on average 0.4 eV off in HSE06 and 0.8 in r²SCAN, and up to 1.1 and 1.7 too low (MgO), and seven faces' affinities 0.3 and 0.4 eV off on average, and up to 0.9 and 1.2; the surface energy is untested."}, "notes": ["Layers, chains or molecules can stay where the learned potential left them, with forces under the limit, so the outer atoms' moves are unsure.", "The cut breaks no bond between nearest neighbours.", "The slab is bare and stoichiometric. A learned potential (PET-OMat) chose its cut and starting positions, from which r²SCAN+rVV10 relaxed it, with its middle held. A reconstruction may have been missed.", "The values leave out spin–orbit coupling.", "The remaining notes are on the crystal's structure and ground state.", "The gap in r²SCAN+rVV10 is typically 20 to 30% too narrow, by our tests."], "values": {"surface_energy_J_per_m2": 0.26, "ionisation_energy_eV": 5.23, "electron_affinity_eV": 1.71, "ionisation_energy_hse06_eV": 5.55, "electron_affinity_hse06_eV": 1.37, "gap_at_face_eV": 3.53, "tensile_surface_stress_averaged_over_directions_N_per_m": 0.0, "outer_atoms_move_out_from_slab_middle_A": {"Sb": -0.11}}, "structure": {"cell": {"a": 8.861, "b": 4.074, "c": 5.36}, "sites": [["Sb", "4c", 0.0718, 0.25, 0.2188], ["O", "4c", 0.4426, 0.25, 0.5891], ["F", "4c", 0.2666, 0.25, 0.0428]], "relaxed_in": "r²SCAN+rVV10", "starting_structure": "a measured one from the Crystallography Open Database", "slab": {"atoms": 36, "thickness_A": 16.1, "surface_cell": {"a": 4.07, "b": 8.86, "gamma": 90.0}}}, "ground_state": {"method": "r²SCAN+rVV10", "program": "dft", "energy_above_hull_meV_per_atom": 0, "magnetic_order": "none"}, "run_times": {"this_property": ["The learned potential PET-OMat, first guess at the structure, which DFT may not use (12 atoms): 11 s on 4 vCPUs (AMD EPYC).", "The learned potential PET-OMat, screening and relaxations of candidate slabs, 3 runs (at most 128 atoms): from 32 s (1 face) to 3.5 min (13 faces) on 16 vCPUs (Intel Xeon), summing to 5.3 min.", "r²SCAN+rVV10 relaxation in a fixed cell, 6 runs (cell with vacuum): from 17 s (24 atoms, 8 k-points, 6 steps) to 52 s (72 atoms, 4 k-points, 5 steps) on 16 vCPUs (AMD EPYC), summing to 3.2 min.", "r²SCAN+rVV10 single point, 7 runs (cell with vacuum): from 15 s (36 atoms, 10 k-points) to 62 s (72 atoms, 10 k-points) on 16 vCPUs (AMD EPYC), summing to 3.5 min.", "r²SCAN+rVV10 single point, 6 runs: from 9 s (12 atoms, 60 k-points) to 39 s (24 atoms, 15 k-points, cell with vacuum) on 4 vCPUs (AMD EPYC), summing to 1.8 min.", "r²SCAN+rVV10 single point with band energies, 3 runs (cell with vacuum): from 54 s (60 atoms, 10 k-points, bands at 21 k-points) to 2.1 min (72 atoms, 10 k-points, bands at 15 k-points) on 16 vCPUs (AMD EPYC), summing to 3.9 min.", "r²SCAN+rVV10 single point with band energies, 2 runs (12 atoms, bands at 1 k-point): 8 s (32 k-points) and 8 s (40 k-points) on 4 vCPUs (AMD EPYC).", "HSE06 single point with band energies (12 atoms, 32 k-points, bands at 3 k-points): 19 s on 16 vCPUs (AMD EPYC).", "HSE06 single point, 3 runs (cell with vacuum): from 2.7 min (24 atoms, 6 k-points) to 9.8 min (48 atoms, 3 k-points) on 16 vCPUs (AMD EPYC), summing to 17 min.", "Together these used 8.9 vCPU-hours.", "These runs were for 3 cuts of its faces together."]}}